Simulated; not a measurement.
{"formula": "Ca6N2Te3", "space_group": "I4/mmm", "property": "Bader charges", "method": {"name": "r²SCAN+rVV10, with Bader's analysis of the density", "program": "our DFT code", "known_error": "In our tests on over 100 crystals, our DFT code's and VASP's mean charges of an element differed by 0.01 e in the median, and by about 0.3 e at most, in perchlorates, where our DFT code's match a calculation with all the electrons."}, "notes": ["A Bader charge is not an oxidation state: in a salt it's usually smaller, and in an alloy it also counts how the atoms share the space.", "Our own script averages the atoms' charges, and gives any maximum of the density on a bond between two like atoms of a non-metal or metalloid to those atoms.", "The values leave out spin–orbit coupling.", "The remaining notes are on the crystal's structure and ground state.", "The gap in r²SCAN+rVV10 is typically 20 to 30% too narrow, by our tests."], "values": {"mean_charges_e": {"Ca": 1.43, "N": -1.99, "Te": -1.52}, "mean_basin_volumes_Å3": {"Ca": 14.3, "N": 21.9, "Te": 50.6}}, "structure": {"cell": {"a": 4.718, "c": 25.267}, "sites": [["Ca", "4e", 0, 0, 0.3098], ["Ca", "8g", 0, 0.5, 0.086], ["N", "4e", 0, 0, 0.3971], ["Te", "2a", 0, 0, 0], ["Te", "4e", 0, 0, 0.1815]], "relaxed_in": "r²SCAN+rVV10", "starting_structure": "a calculated one from the Alexandria database"}, "ground_state": {"method": "r²SCAN+rVV10", "program": "our DFT code", "energy_above_hull_meV_per_atom": 58, "magnetic_order": "none"}, "notes_on_the_results": {"notes": ["The remaining notes are on the crystal's structure and ground state.", "The crystal lies 58 meV per atom above another structure of this formula, one from the Materials Project in space group R-3c."]}, "run_times": {"this_property": ["Our DFT code, r²SCAN+rVV10 single point with Bader charges (11 atoms, 128 k-points): 25 s on 4 vCPUs (AMD EPYC)."]}}